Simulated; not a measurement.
{"property": "capture of carriers at a defect's level", "host": "rutile SnO₂", "formula": "SnO2", "space_group": "P4_2/mnm", "defect": "Hg on a site of Sn", "symbol": "Hg_Sn", "level": "(+1/0)", "series": ["Capture at the levels of Hg_Sn in rutile SnO₂", "Capture at the (+1/0) level of Hg_Sn in rutile SnO₂, alone and with a neighbouring defect", "Capture at the (+1/0) level of defects on a site of Sn in rutile SnO₂", "Capture at the (+1/0) level of Hg on a cation's site, in several hosts"], "method": "Every value is calculated by DFT, and not measured, in our plane-wave PAW DFT code. Each is under its method's name: the screened hybrid HSE06; DD-r²SCAN, which is r²SCAN with a share of 1/ε∞ = 0.243 of unscreened exact exchange; the middle-range hybrid HISS; or plain r²SCAN, whose gap is too narrow. The cell has 120 sites, on r²SCAN's lattice, with one mean-value k-point and smooth cutoffs centred on 510 eV (HSE06 and HISS) and 540 eV (DD-r²SCAN and r²SCAN). Each charge's start came from a search of many sites, shapes and spins in r²SCAN and HSE06. HSE06 relaxed those starts. To find two states that a downhill path joins, one charge's structure is then given the other charge and relaxed. Each method relaxed both states at those spins, and followed each along the line through the minima, with closed shells kept unpolarised. Lower electronic states were searched for at both minima's structures, and not at the other points. The points take a looser SCF tolerance than the default, which moved a test's energy by under 0.2 meV. Where the carrier leaves its orbital on the defect, the difference of the two curves is extended as a straight line. Levels have Kumagai and Oba's correction (Phys. Rev. B 89, 195205), and count from that method's own band edges. The ions beyond the cell are added, as a second vibration that a point charge displaces, to the relaxation energies, Huang–Rhys factors, light, barriers and cross-sections. Cross-sections follow Alkauskas, Yan and Van de Walle (Phys. Rev. B 90, 075202), on each method's anharmonic curves. All take HSE06's electron–phonon coupling with the bands within 26 meV of the edge, uncorrected for the cell's charge, and a point charge's Sommerfeld factor at HSE06's harmonic mean mass. That analysis is by our own code. There is no spin–orbit coupling, dispersion term, vibrational entropy or narrowing of the gap by vibrations.", "lab_check": {"result": "This kind missed most of the marks that were set before it was compared with measurements. Only its levels passed. The figures are HSE06's, mostly for Si, Ge and GaN, and no gate oxide or silicon nitride was checked.", "levels": "Passed in HSE06 and DD-r²SCAN, and missed in the other two. 55 of 57 were found, and missed by 0.13 eV on average (10% of the gap), and by up to 0.67. DD-r²SCAN's missed by 0.13, HISS's by 0.18 and r²SCAN's by 0.28. Differences within a host missed by 0.14 eV, which is 90% of their mean size, though those over 0.2 eV had the right sign in 93% of pairs. The only three in oxides (Ga₂O₃ and ZnO) were all about 0.4 eV too shallow (34 to 71% of their depth). HSE06's gaps of GaN and AlN are 8% too narrow, and the other hybrids' 5 to 16% too wide. Oxides' gaps may be further off.", "relaxation_energies": "Missed. 20 were too large by 0.17 eV on average (53% of the measured mean), as an offset and not a factor, and the other hybrids' were larger still. In GaN about 0.07 eV of that comes from how the measured ones are defined. Changes within a host were good to 28%, and those over 0.1 eV had the right sign in 96% of pairs. Ten phonon energies were 37% too low, largely as they leave out the ions beyond the cell.", "light": "Missed. All 16 energies were too low, by 0.45 eV on average (17%; DD-r²SCAN's missed by 12% and HISS's by 11%) and by up to 1.3 in ZnO, though changes over 0.2 eV within a host all had the right sign. Ten widths in GaN were within 11% on average, but their order was unreliable.", "cross_sections": "Missed badly. 30 of 44 got a value. The 16 that release under three times their relaxation energy were off by a median factor of 10, and by up to 10⁵. The other 14 were off by a median factor of about 6,000, and by up to 10¹⁰ or more, nearly all too low, as were all 7 at attractive centres.", "barriers": "Missed. The cross-sections' own had a value for only 11, which missed by 0.02 eV on average, or as much as their size. Of the 16 classical barriers on the curves, 8 were under 0.1 eV, and the rest were 0.12 to 2.3 eV. So a high barrier or a small cross-section here doesn't show that the real capture is slow."}, "known_error": "A random sample, of 69 levels of 25 defects, was repeated in HSE06 in a cell about twice as large, at one k-point. In gaps over 2 eV the levels moved by 0.3% of the gap on average, the relaxation energies by 1.5% of their mean and the barriers by 5% of theirs. In narrower gaps those were 1.3%, 7% and 27%, the last mostly in a few cases. Cross-sections typically moved under twofold, but at worst by over 10⁵ (in Ge). By the later, fuller set of those repeats, about one in nine distances between the minima, and one in seven Huang–Rhys factors, moved by 10% or more. Searching 26 crossings in all coordinates changed their barriers by about 20% of their mean, and lowered 5 by over 0.1 eV. In a small cell, VASP's HSE06 repeated 172 sums of the two relaxation energies to 0.3% of their mean in the wider gaps, and to 0.5% in the narrower. In one more it ended in another electronic state, and was 55% higher. A barrier that rests on an extended curve is rough. Searching 47 defects again, with three times the random moves, found a state that was over 0.1 eV lower at 5 of their 154 stable charges (3%), all in oxides.", "definitions": "Q is the mass-weighted distance along the straight line from the higher charge's minimum (x = 0) to the lower's (x = 1). A charge's relaxation energy is its energy at the other's structure above its own minimum. Its phonon energy is from the cell's curvature along Q about that minimum, and its Huang–Rhys factor counts the phonons in its relaxation. A barrier on the curves is the least classical energy at which the two states meet, with the carrier at its band's edge. Tunnelling or a crossing off the line can make a real activation energy far lower, and a repulsive centre's field adds to it. Marcus's is (released − λ)²/4λ, for the mean relaxation energy λ, where the two are within twofold. A capture is inverted if it releases more than the final charge's relaxation energy. Light's energies are vertical ones, between the level and that band's edge. They're given where they lie in the gap and both charges keep the carrier on the defect, and don't show that it glows. A width is at half height, for a Gaussian. It takes one vibration along the line for all those in the cell, and so is narrower than they would give wherever soft and stiff ones both take part. A cross-section is for direct capture by many phonons alone, into one final structure, and is the coefficient over √(3kT/m), with the density-of-states mass. It leaves out capture through excited or hydrogen-like states, other vibrations, Auger capture and light, so a real one can be far larger. The carrier is taken to be in its band, though many oxides trap holes by themselves. A host's atom between the sites, with an empty site beside it, has sometimes just swung aside by about 1 Å, with its bonds whole. A small v is a vacancy.", "notes_with_values_in_HSE06_unless_they_name_another_method": ["Some of these results are doubtful; see the notes after them."], "band_gap_eV": {"HSE06": 2.86, "DD-r²SCAN": 3.99, "HISS": 4.05, "r²SCAN": 1.78}, "level_above_valence_band_eV": {"HSE06": 0.57, "DD-r²SCAN": 0.94, "HISS": 0.95, "r²SCAN": -0.01}, "distance_between_the_minima_u½Å": {"HSE06": 1.61, "DD-r²SCAN": 1.65, "HISS": 1.72, "r²SCAN": 1.41}, "longest_move_of_an_atom_Å": {"HSE06": 0.12, "DD-r²SCAN": 0.13, "HISS": 0.14, "r²SCAN": 0.1}, "part_of_each_relaxation_energy_from_ions_beyond_the_cell_eV": 0.28, "states": [{"charge": 1, "net_spin_μB": 1, "structure_in_HSE06": "One Hg lies on a 6-fold site of Sn, with 6 O at 2.02 to 2.20 Å.", "relaxation_is_a_rough_one_from_an_extended_curve_in": "r²SCAN", "relaxation_energy_eV": {"HSE06": 0.77, "DD-r²SCAN": 0.83, "HISS": 0.92, "r²SCAN": 0.64}, "phonon_energy_meV": {"HSE06": 44, "DD-r²SCAN": 46, "HISS": 47, "r²SCAN": 39}, "Huang_Rhys_factor": {"HSE06": 15.0, "DD-r²SCAN": 16.0, "HISS": 17.0, "r²SCAN": 13.0}}, {"charge": 0, "net_spin_μB": 2, "structure_in_HSE06": "One Hg lies on a 6-fold site of Sn, with 6 O at 2.12 to 2.15 Å.", "relaxation_energy_eV": {"HSE06": 0.96, "DD-r²SCAN": 1.02, "HISS": 1.12, "r²SCAN": 0.75}, "phonon_energy_meV": {"HSE06": 45, "DD-r²SCAN": 46, "HISS": 47, "r²SCAN": 43}, "Huang_Rhys_factor": {"HSE06": 19.0, "DD-r²SCAN": 20.0, "HISS": 22.0, "r²SCAN": 14.0}}], "electron_capture": {"reaction": "Hg_Sn(+1) + e⁻ → Hg_Sn(0)", "centre": "attractive", "energy_released_eV": {"HSE06": 2.29, "DD-r²SCAN": 3.05, "HISS": 3.1, "r²SCAN": 1.79}, "Marcus's_barrier_eV": {"HSE06": 0.59, "DD-r²SCAN": 1.22, "HISS": 1.05, "r²SCAN": 0.43}, "emitted_light_eV": {"HSE06": 1.34, "DD-r²SCAN": 2.03, "HISS": 1.98, "r²SCAN": 1.04}, "its_width_at_0_K_eV": {"HSE06": 0.57, "DD-r²SCAN": 0.59, "HISS": 0.62, "r²SCAN": 0.51}, "absorbed_light_that_frees_the_carrier_eV": {"DD-r²SCAN": 3.88, "HISS": 4.02}, "doubts_on_the_cross_section": "An attractive centre often captures much faster through its hydrogen-like states.", "direct_multiphonon_cross_section_at_300_K_cm²": {"HSE06": 1.3e-18, "DD-r²SCAN": 2.8e-22, "HISS": 1.7e-21, "r²SCAN": 1.2e-17}, "its_range_among_the_hybrids_in_decades": 3.7, "in_HSE06": {"coupling_eV_per_u½Å": 0.02, "coupling_taken_at": "Hg_Sn(0)", "Sommerfeld_factor_at_300_K": 7.0, "coefficient_at_300_K_cm³_per_s": 3.1e-11, "cross_section_cm²": {"150 K": 6.1e-19, "450 K": 3.8e-18}, "its_activation_energy_near_300_K_eV": 0.06}}, "hole_capture": {"reaction": "Hg_Sn(0) + h⁺ → Hg_Sn(+1)", "centre": "neutral", "energy_released_eV": {"HSE06": 0.57, "DD-r²SCAN": 0.94, "HISS": 0.95, "r²SCAN": -0.01}, "barrier_rests_on_an_extended_curve_in": "DD-r²SCAN and r²SCAN", "barrier_on_the_curves_eV": {"HSE06": 0.02, "DD-r²SCAN": 0.01, "HISS": 0.0}, "Marcus's_barrier_eV": {"HSE06": 0.03, "DD-r²SCAN": 0.0, "HISS": 0.0, "r²SCAN": 0.18}, "emitted_light_eV": {"DD-r²SCAN": 0.11}, "absorbed_light_that_frees_the_carrier_eV": {"HSE06": 1.52, "DD-r²SCAN": 1.96, "HISS": 2.07, "r²SCAN": 0.74}, "doubts_on_the_cross_section": "The coupling along the line is very weak, as it is where symmetry forbids it, so other vibrations, or a band just past the edge, may carry the capture.", "direct_multiphonon_cross_section_at_300_K_cm²": {"HSE06": 2e-18, "DD-r²SCAN": 3.5e-18, "HISS": 4e-18, "r²SCAN": 2.5e-21}, "its_range_among_the_hybrids_in_decades": 0.3, "in_HSE06": {"coupling_eV_per_u½Å": 0.0007, "coupling_taken_at": "Hg_Sn(+1)", "Sommerfeld_factor_at_300_K": 1.0, "coefficient_at_300_K_cm³_per_s": 1.9e-11, "cross_section_cm²": {"150 K": 2.9e-18, "450 K": 1.5e-18}, "its_activation_energy_near_300_K_eV": -0.02}}, "agreement_between_methods": {"the_level_lies": {"in the gap's lower half": "HSE06, DD-r²SCAN and HISS", "outside the gap": "r²SCAN"}, "the_lower_barrier_on_the_curves_is": {"the hole's": "HSE06, DD-r²SCAN, HISS and r²SCAN"}, "the_electron's_capture_is": {"inverted": "HSE06, DD-r²SCAN, HISS and r²SCAN"}, "the_hole's_capture_is": {"not inverted": "HSE06 and r²SCAN", "inverted": "DD-r²SCAN and HISS"}, "range_of_λ_among_the_hybrids_as_percent_of_its_mean": 17}, "atoms_in_HSE06": {"orbital_that_takes_the_carrier": "By Löwdin's projections at x = 0.5 and one k-point, which can make like atoms differ, it has 21% on Hg1 (mostly d), 16% on O1 (mostly p), 16% on O2 (mostly p), 15% on O3 (mostly p) and 15% on O4 (mostly p), and 3% on the half of the atoms that is furthest from the defect.", "bonds_and_near_distances_that_change_most_Å_from_+1_to_0": ["O3–Hg1 2.030 → 2.154", "O4–Hg1 2.029 → 2.153", "O1–Hg1 2.018 → 2.121", "O2–Hg1 2.018 → 2.121", "Sn2–O4 2.141 → 2.052", "Sn1–O3 2.141 → 2.051"], "columns": "atom | place at x = 0, in Å from the defect's middle | move to x = 1, in Å | moments at x = 0 and 1, in μB | Bader charges likewise", "nearest_atoms": ["Hg1 | 0.00 0.00 0.00 | 0.00 0.00 0.00 | 0.17 0.46 | 1.69 1.54", "O1 | 1.42 1.43 0.00 | 0.08 0.07 0.00 | 0.03 0.20 | -1.07 -1.15", "O2 | -1.42 -1.43 0.00 | -0.08 -0.07 0.00 | 0.03 0.20 | -1.07 -1.15", "O3 | 0.89 -0.89 1.59 | 0.05 -0.06 0.10 | 0.04 0.23 | -1.06 -1.14", "O4 | -0.89 0.89 -1.59 | -0.05 0.06 -0.10 | 0.04 0.23 | -1.06 -1.14", "O5 | -0.98 0.97 1.72 | 0.03 -0.02 -0.03 | 0.28 0.23 | -1.12 -1.14", "O6 | 0.98 -0.97 -1.72 | -0.03 0.02 0.03 | 0.29 0.23 | -1.12 -1.14", "Sn1 | 2.41 -2.40 1.58 | -0.01 0.01 0.02 | 0.00 0.01 | 2.63 2.63", "Sn2 | -2.41 2.40 -1.58 | 0.01 -0.01 -0.02 | 0.00 0.01 | 2.63 2.63"]}, "curves_in_HSE06": {"columns": "x | Q in u½Å | the cell's energy in eV above its own minimum, of Hg_Sn(+1) | of Hg_Sn(0). Brackets mark a point that the curve leaves out, as one charge's electrons are changing their state there or before it, and a dash one that wasn't obtained.", "points": ["-1.81 | -2.92 | 2.634 | –", "-1.38 | -2.23 | 1.428 | (4.199)", "-0.95 | -1.53 | 0.626 | 2.785", "-0.50 | -0.80 | 0.160 | 1.577", "0.00 | 0.00 | 0.000 | 0.675", "0.25 | 0.40 | 0.036 | 0.372", "0.50 | 0.81 | 0.139 | 0.162", "0.75 | 1.21 | 0.299 | 0.040", "1.00 | 1.61 | 0.491 | 0.000", "1.47 | 2.36 | (0.819) | 0.133", "2.00 | 3.22 | – | 0.590", "2.55 | 4.11 | – | 1.393", "3.14 | 5.06 | – | 2.594"]}, "host_crystal": {"primitive_cell_Å": ["0.0000 0.0000 3.2007", "4.7596 0.0000 0.0000", "0.0000 4.7596 0.0000"], "supercell_matrix": [[-2, 2, -1], [2, -1, -2], [-2, -2, 1]], "nearest_image_Å": 12.4, "means_over_directions_in_r²SCAN": {"optical_permittivity": 4.12, "static_permittivity": 11.2, "mean_longitudinal_optical_phonon_meV": 79}, "masses_of_one_band_and_valley_in_HSE06": {"electron": {"density_of_states": 0.23, "harmonic_mean": 0.23}, "hole": {"density_of_states": 1.4, "harmonic_mean": 1.4}}}, "notes_on_the_results": {"notes_with_values_in_HSE06_unless_they_name_another_method": ["In r²SCAN the level lies outside the gap, so one of the two charges would give up its carrier to a band.", "In r²SCAN the carrier changes its orbital on the defect between the minima. The curves keep to one orbital, so barriers beyond that change are less sure."]}, "run_times": ["HSE06 relaxation and search for lower electronic states in our DFT code, 3 runs (120 atoms): 23 to 29 s each on one H100.", "HSE06 in our DFT code: both charges' relaxations, the points of both curves, and the searches for lower electronic states (120 atoms): 142 s on one H100.", "HSE06 relaxation of the perfect supercell, and band edges in the primitive cell, in our DFT code (120 atoms): 16 s on one H200.", "HSE06 electron–phonon couplings with the band edges in our DFT code (120 atoms): 130 s on one H100.", "DD-r²SCAN in our DFT code: both charges' relaxations, the points of both curves, and the searches for lower electronic states (120 atoms): 234 s on one H100.", "DD-r²SCAN relaxation of the perfect supercell, and band edges in the primitive cell, in our DFT code (120 atoms): 12 s on one H200.", "HISS in our DFT code: both charges' relaxations, the points of both curves, and the searches for lower electronic states (120 atoms): 213 s on one H100.", "HISS relaxation of the perfect supercell, and band edges in the primitive cell, in our DFT code (120 atoms): 22 s on one H200.", "r²SCAN in our DFT code: both charges' relaxations, the points of both curves, and the searches for lower electronic states (120 atoms): 712 s on 32 vCPUs (Intel Xeon 6975P-C).", "r²SCAN relaxation of the perfect supercell, and band edges in the primitive cell, in our DFT code (120 atoms): 14 s on 32 vCPUs (Intel Xeon)."]}